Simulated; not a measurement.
{"formula": "CeNi2Al3", "space_group": "P6/mmm", "property": "the elastic constants, and the bulk, shear and Young's moduli, in HSE06", "method": {"name": "small strains in HSE06, starting from the crystal as relaxed in HSE06", "program": "dft", "run_in": "HSE06", "as_run": ["There are no reliable elastic constants in HSE06. The change in r²SCAN's energies between the two k-meshes doesn't fit a stress that is linear in the strain, so it can't correct for the coarse k-mesh."], "in_general": "The crystal is relaxed in HSE06, with D3 dispersion if its ground state is in HSE06+D3 or has layers, chains or molecules, and strained slightly along each independent direction, in its magnetic order. Each cell's atoms are relaxed on a coarse k-mesh, and r²SCAN's change of stress on a fine one corrects for that, except in magnetic, correlated or nearly gapless insulators. The moduli are Hill's means at 0 K. The DFT code relaxes the crystal and each strained cell's atoms, and gives the stresses. Our own scripts combine them and fit the constants."}, "caution": "Some of these results are doubtful; see the notes after them.", "structure": {"cell": {"a": 5.347, "c": 4.01}, "sites": [["Ce", "1a", 0, 0, 0], ["Ni", "2c", "1/3", "2/3", 0], ["Al", "3g", 0.5, 0, 0.5]], "relaxed_in": "HSE06", "starting_structure": "a calculated one from the Materials Project"}, "values": {"bulk_modulus_in_HSE06_in_GPa": null, "shear_modulus_in_HSE06_in_GPa": null, "Young's_modulus_in_HSE06_in_GPa": null}, "notes_on_the_results": {"notes": ["There are no reliable elastic constants in HSE06. The change in r²SCAN's energies between the two k-meshes doesn't fit a stress that is linear in the strain, so it can't correct for the coarse k-mesh.", "A linear fit to the stresses all the same gives, in GPa, C₁₁ = 178, C₁₂ = 53.6, C₁₃ = 71.9, C₃₃ = 196, C₄₄ = 72.7 (atoms relaxed under strains of about 2%, x along a and y in the plane of a and b, averaged over magnetic domains). Hill's mean of those gives a bulk modulus of 105 GPa and a shear modulus of 64.7 GPa. These numbers may be far off, and don't count as results."]}, "run_times": {"this_calculation": ["r²SCAN relaxation in a fixed cell for the elastic constants, 14 runs (6 atoms, 2,873 k-points, spin-polarised): from 1.8 min (3 steps) to 12 min (1 step) on 16 vCPUs, summing to 95 min.", "r²SCAN relaxation in a fixed cell for the elastic constants, with its SCF unconverged, 2 runs (6 atoms, 2,873 k-points, spin-polarised): 8.3 to 8.6 min each on 16 vCPUs (Intel Xeon).", "HSE06 relaxation in a fixed cell for the elastic constants, 7 runs (6 atoms, 150 k-points, spin-polarised): from 2.3 min to 12 min (both of those: 3 steps) on 16 vCPUs, summing to 52 min.", "r²SCAN single point for the elastic constants, 26 runs (6 atoms, spin-polarised): from 24 s (150 k-points) to 1.9 min (175 k-points) on 4 vCPUs (AMD EPYC), summing to 19 min.", "r²SCAN single point for the elastic constants, 14 runs (6 atoms, 2,873 k-points, spin-polarised): 74 s to 7.4 min each on 16 vCPUs (AMD EPYC), summing to 48 min.", "r²SCAN single point for the elastic constants, with its SCF unconverged (6 atoms, 2,873 k-points, spin-polarised): 4.9 min on 16 vCPUs (AMD EPYC).", "HSE06 single point for the elastic constants, 6 runs (6 atoms, 175 k-points, spin-polarised): 2.7 to 9.5 min each on 16 vCPUs, summing to 38 min.", "Together these used 69 vCPU-hours."]}}